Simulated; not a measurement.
{"formula": "ZrPd3", "space_group": "P6_3/mmc", "property": "plasma frequency and Fermi velocity", "method": {"name": "r²SCAN", "program": "The DFT code and BoltzTraP2 26.3.1", "known_error": "In our tests on 28 metals, its plasma frequencies missed the measured ones by 13% in the median and were mostly too high, most of all in the magnets Fe and FeSn, at 1.7 and 2.6 times the measured."}, "notes": ["BoltzTraP2 interpolated the bands from 152 irreducible k-points. The sums over the Fermi surface are at 300 K, without spin–orbit coupling. The plasma frequency is Drude's, unscreened. All electrons are taken to have one mean free path λ, which isn't calculated. Correlations that make electrons heavier are left out.", "The remaining notes are on the crystal's structure and ground state.", "A crystal with this formula and space group has been made, but this one began from another, predicted structure, and needn't have the same arrangement of atoms."], "structure": {"cell": {"a": 5.637, "c": 4.656}, "sites": [["Zr", "2c", "1/3", "2/3", 0.25], ["Pd", "6h", 0.8356, 0.6712, 0.25]], "relaxed_in": "r²SCAN", "starting_structure": "a calculated one from the Alexandria database"}, "values": {"plasma_frequency_eV": 3.56, "rms_fermi_velocity_1e5_m_per_s": 4.56, "resistivity_times_mean_free_path_1e-16_ohm_m2": 20.3, "lowest_plasma_frequency_eV": 3.17, "highest_plasma_frequency_eV": 4.25, "resistivity_times_mean_free_path_along_best_axis_1e-16_ohm_m2": 12.0, "resistivity_times_mean_free_path_along_worst_axis_1e-16_ohm_m2": 31.2}, "ground_state": {"method": "r²SCAN", "program": "dft", "energy_above_hull_meV_per_atom": 19, "magnetic_order": "none"}, "notes_on_the_results": {"notes": ["The plasma frequency is 3.17 eV in the ab plane and 4.25 along c, with a root mean square of 3.56. On their own k-mesh, these sums have 0.37 states per eV and atom at the Fermi level.", "The resistivity times λ is 31.2 × 10⁻¹⁶ Ω m² in the ab plane and 12.0 along c, with a harmonic mean of 20.3.", "The remaining notes are on the crystal's structure and ground state.", "The crystal lies 19 meV per atom above another structure of this formula, a measured one (COD 1523504) in space group P6_3/mmc too but with its atoms arranged differently."]}, "run_times": {"this_property": ["r²SCAN single point with band energies, 2 runs (8 atoms, 441 k-points): 12 s (bands at 60 k-points) and 15 s (bands at 152 k-points) on 4 vCPUs (AMD EPYC).", "r²SCAN single point with band energies (8 atoms, 441 k-points, bands at 320 k-points): 10 s on 16 vCPUs (AMD EPYC).", "BoltzTraP2, band interpolation and Boltzmann transport, 2 runs (8 atoms, 4 bands): 6 s (60 irreducible k-points) and 6 s (152 irreducible k-points) on 4 vCPUs (Intel Xeon).", "Together these used 5.3 vCPU-minutes."]}}